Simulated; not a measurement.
{"material": "amorphous Ta₂O₅", "defect": "C in place of Ta", "method": "These results are calculated by density functional theory, in the hybrid HSE06 unless a key names another functional. The film is modelled by 6 periodic cells, with no surface, which were chosen from 8 for a low energy and a wide gap. First the learned potential PET-MAD-S 1.6 quenched them from the melt at about 70 K/ps, with springs to keep hot anions from pairing. r²SCAN then aged each by keeping whichever of over 100 local disturbances lowered it, and r²SCAN+rVV10 relaxed it to zero stress. Plain r²SCAN then relaxed its atoms once more. Each site is a random Ta atom of a cell. The film only relaxes about the defect, and isn't melted or annealed with it, so an impurity that was there during growth may be bonded otherwise. Our plane-wave PAW DFT code relaxed each charge at fixed volume and spin, first in r²SCAN (500 eV) from distorted starts and from the neighbouring charges' structures, and then in HSE06 (450 eV) from the best of those, at Γ. Spin–orbit coupling and zero-point motion are left out. Charged cells have Kumagai and Oba's correction, and vertical levels that of Gake et al., both in our own code, with the film's dielectric constants from perturbation theory in r²SCAN, at Γ in one to three of its cells.", "known_error": "In our tests, mostly on vacancies, H and main-group guests in oxides and nitrides, a site's thermodynamic level in HSE06 moved by 0.05 eV in VASP at the same structures (root mean square), by 0.2 in a cell four times as large, and by 0.2 with 60% more starts, which moved a mean of six sites by 0.1. Most hardly moved, and a few by 1 eV or more. Those starts moved HSE06's vertical levels by 0.4 eV, and formation energies in both HSE06 and r²SCAN by 0.2, apart from two sites in Si₃N₄. Where we compared them, HSE06's gaps of such cells lay from about 1.5 eV under measured ones (SiO₂ and AlN) to about 1 over (Nb₂O₅), so whether a level near an edge is in a real film's gap isn't settled.", "check_against_measurements": "In HSE06, eleven vertical levels in amorphous oxides were 0.9 eV from measured absorption, photoemission and detrapping energies (root mean square), which misses our bar of 0.6, though an absorption also has the attraction that these leave out. The error in a change was 1.2 eV, against 2.1 for predicting none. HSE06's thermodynamic levels in two silicate glasses failed against redox potentials in melts: under 80% of pairs were in order, and changes were worse than predicting none. A melt compensates each charge and these cells don't, and the errors follow the defect's charge, by about 1 eV for each unit.", "definitions": "A level is the Fermi level at which two relaxed charges are equal in energy, whatever barrier lies between them. A vertical level keeps the atoms of its first charge, and has no attraction between electron and hole. Each method's edges are its own highest filled and lowest empty levels of the same cell with nothing added. They can be tail states, and they and the film's own traps can lie on the miscoordinated atoms that a fast quench leaves. U is the level at which a charge gains an electron less that at which it loses one. It is given only at sites where every carrier is on or beside the defect, and the spin on the C changes in both steps with no bond between anions made or broken, so its mean needn't be the difference of the mean levels. A carrier counts as spread if under about half of it lies in a sphere of 15 atoms' volume. So small a cell can't hold a shallow, hydrogen-like state. A state with no unpaired electron is spin-restricted. Each method has its own state of each charge, which is the lowest that it found, except that one with a spread carrier has to be 0.7 eV lower to count, and one with a carrier trapped elsewhere 0.5 eV. Charges that weren't tried can be lower, as the film itself can trap further carriers. A bond is any contact within 0.45 Å of the covalent radii's sum that no third atom bridges at over 80°. Formation energies have the Fermi level at the method's own valence edge, and exchange atoms with graphite and bcc Ta. They leave out what the glass itself gained, where undoing the defect shows a gain. If the C held all the change, its formal valence would be the charge plus 5. An atom's spin or share is that in its Voronoi cell.", "charges_tried": ["0", "−1", "−2", "−3"], "site": "6 of 6", "place_angstrom": [6.14, 4.61, 7.6], "bonds_of_the_Ta_that_was_there_in_r2scan": "O at 1.87, O at 1.91, O at 1.91, O at 1.95, O at 2.11, O at 2.19 Å", "the_host_cells_atoms_by_number_of_bonds_in_r2scan": {"O": {"2": 54, "3": 21}, "Ta": {"4": 1, "5": 9, "6": 18, "7": 2}}, "structure_before_relaxing_made_from_the_r2scan_host": {"lattice_angstrom": [[11.771, -0.259, -0.158], [-0.258, 11.714, 0.072], [-0.147, 0.063, 10.835]], "positions_angstrom": {"O1": [6.88, 5.65, 2.78], "O2": [3.8, 0.93, 8.19], "O3": [10.75, 1.14, 3.87], "O4": [6.19, 8.53, 7.12], "O5": [8.62, 11.17, 3.33], "O6": [0.07, 5.25, 7.31], "O7": [11.25, 5.93, 4.68], "O8": [5.7, 2.17, 9.89], "O9": [7.59, 6.25, 7.73], "O10": [4.79, 5.9, 7.98], "O11": [0.36, 3.97, 9.86], "O12": [8.88, 4.71, 0.42], "O13": [8.34, 9.63, 6.53], "O14": [4.68, 4.22, 3.54], "O15": [10.03, 8.7, 3.91], "O16": [6.92, 3.32, 1.42], "O17": [3.72, 3.0, 0.75], "O18": [0.02, 7.33, 10.18], "O19": [7.99, 8.76, 2.0], "O20": [2.47, 4.02, 6.28], "O21": [2.38, 10.32, 9.46], "O22": [5.54, 10.63, 3.24], "O23": [1.29, 1.76, 7.26], "O24": [2.24, 11.01, 6.67], "O25": [1.93, 5.25, 3.95], "O26": [4.18, 1.75, 5.39], "O27": [5.2, 10.63, 8.81], "O28": [0.22, 9.36, 5.98], "O29": [8.71, 3.28, 3.51], "O30": [5.91, 9.42, 0.52], "O31": [2.63, 3.12, 8.89], "O32": [11.24, 0.87, 9.79], "O33": [4.19, 6.58, 5.5], "O34": [7.0, 7.18, 4.82], "O35": [10.67, 11.43, 1.7], "O36": [6.95, 1.12, 4.34], "O37": [3.32, 9.97, 1.47], "O38": [2.08, 2.46, 3.25], "O39": [4.24, 0.28, 0.14], "O40": [1.94, 1.11, 10.06], "O41": [7.75, 3.27, 7.35], "O42": [1.88, 0.48, 1.67], "O43": [-0.07, 3.37, 5.35], "O44": [5.27, 11.01, 6.23], "O45": [9.28, 1.61, 5.73], "O46": [8.77, 1.92, 9.84], "O47": [9.37, 9.86, 0.3], "O48": [9.12, 7.62, 10.1], "O49": [10.74, 8.2, 1.55], "O50": [4.25, 6.86, 3.08], "O51": [7.81, 0.35, 7.66], "O52": [9.7, 5.87, 2.59], "O53": [6.9, 6.97, 10.6], "O54": [10.74, 9.3, 8.57], "O55": [1.86, 6.74, 6.01], "O56": [1.03, 7.52, 3.08], "O57": [8.87, 1.57, 1.63], "O58": [0.51, 10.06, 0.28], "O59": [6.21, 4.84, 5.71], "O60": [0.43, 10.75, 3.52], "O61": [9.99, 5.4, 8.98], "O62": [2.64, 8.86, 4.65], "O63": [4.86, 3.24, 7.58], "O64": [4.79, 1.31, 2.74], "O65": [1.16, 0.84, 4.98], "O66": [9.68, 7.58, 6.49], "O67": [11.65, 2.16, 1.5], "O68": [6.76, 0.35, 0.83], "O69": [10.55, 11.29, 6.5], "O70": [6.91, 4.48, 9.39], "O71": [3.49, 8.67, 7.61], "O72": [2.02, 6.32, 8.67], "O73": [3.15, 11.3, 4.21], "O74": [10.78, 2.15, 7.67], "O75": [7.52, 9.66, 9.23], "Ta76": [7.51, 8.73, 10.9], "Ta77": [8.28, 4.61, 2.24], "Ta78": [7.33, 2.0, 0.21], "Ta79": [5.55, 5.86, 4.2], "Ta80": [9.51, 9.79, 2.37], "Ta81": [8.82, 1.89, 7.7], "Ta82": [6.67, 10.31, 7.66], "Ta83": [0.74, 2.27, 9.05], "Ta84": [7.74, 7.66, 6.42], "Ta85": [3.79, 2.84, 2.63], "Ta86": [1.61, 10.39, 4.97], "Ta87": [8.26, 5.8, 9.72], "Ta88": [5.14, 0.19, 4.53], "Ta89": [2.67, 7.04, 4.08], "Ta90": [10.46, 1.18, 0.57], "Ta91": [0.7, 1.01, 3.05], "Ta92": [11.39, 1.3, 5.82], "Ta93": [3.27, 2.45, 6.86], "Ta94": [0.82, 4.99, 5.5], "Ta95": [3.26, 6.86, 7.36], "Ta96": [0.15, 5.69, 9.08], "Ta97": [8.71, 1.35, 3.82], "Ta98": [3.45, 10.6, 8.03], "Ta99": [10.39, 9.36, 6.75], "Ta100": [3.81, 2.0, 9.96], "Ta101": [5.1, 10.8, 1.44], "Ta102": [10.8, 8.6, 10.43], "Ta103": [10.94, 7.14, 3.25], "Ta104": [2.13, 10.98, 0.42], "C105": [6.14, 4.61, 7.6]}}, "gap_in_hse06_ev": 4.88, "gap_in_r2scan_ev": 3.79, "levels": [{"charges": "0/−1", "above_valence_edge_in_hse06_ev": 1.32, "below_conduction_edge_in_hse06_ev": 3.56, "above_valence_edge_in_r2scan_ev": 0.56, "notes_on_hse06": ["Here a carrier lies mainly on the film's atoms beyond the defect's first neighbours at charge 0, in a trap that the film has anyway or that the defect made."]}, {"charges": "−1/−2", "above_valence_edge_in_hse06_ev": 4.68, "below_conduction_edge_in_hse06_ev": 0.2, "above_valence_edge_in_r2scan_ev": 4.15, "notes_on_hse06": ["Here a carrier lies mainly on the film's atoms beyond the defect's first neighbours at charge −2, in a trap that the film has anyway or that the defect made."]}, {"charges": "−2/−3", "above_valence_edge_in_hse06_ev": 4.71, "below_conduction_edge_in_hse06_ev": 0.17, "above_valence_edge_in_r2scan_ev": 3.65, "notes_on_hse06": ["Here a carrier lies mainly on the film's atoms beyond the defect's first neighbours at charge −2, in a trap that the film has anyway or that the defect made."]}], "vertical_levels": [{"from_charge": "−3", "to_charge": "−2", "above_valence_edge_in_hse06_ev": 2.43, "below_conduction_edge_in_hse06_ev": 2.45}], "states_in_hse06": [{"charge": "0", "unpaired_electrons": 1, "carriers": "some trapped elsewhere in the film", "lowest_of_the_charges_tried_at_fermi_levels": "below 1.32 eV", "formation_energy_in_r2scan_ev": 8.76, "bonds_of_the_added_C": "O at 1.26, O at 1.27, O at 1.29 Å", "atoms_with_most_spin": [{"atom": "O70", "spin": 0.54, "from_the_added_atom_angstrom": 3.8, "bonds": "Ta at 1.92, Ta at 2.15 Å"}, {"atom": "O12", "spin": 0.45, "from_the_added_atom_angstrom": 5.7, "bonds": "Ta at 1.95, Ta at 2.07 Å"}], "other_minima": [{"uncorrected_energy_over_this_in_hse06_ev": 0.76, "unpaired_electrons": 1, "carriers": "on or beside the defect"}], "unpaired_electrons_tried_in_either_method": [1], "starts": {"HSE06": 3, "r²SCAN": 12}, "largest_force_ev_per_angstrom": 0.033, "relaxed_positions_of_atoms_that_moved_over_0.15_angstrom": {"O8": [5.65, 2.32, 9.9], "O9": [7.68, 6.35, 7.91], "O10": [4.7, 5.63, 7.71], "O33": [4.14, 6.71, 5.46], "O34": [7.0, 6.93, 4.98], "O41": [7.96, 3.28, 7.49], "O46": [8.83, 1.79, 9.9], "O48": [9.18, 7.48, 10.29], "O59": [5.75, 4.79, 5.93], "O63": [4.89, 3.46, 7.43], "O68": [6.73, 0.49, 0.74], "O70": [7.44, 4.09, 9.91], "Ta78": [7.36, 2.19, 0.17], "C105": [5.12, 4.64, 7.01]}}, {"charge": "−1", "unpaired_electrons": 0, "lowest_of_the_charges_tried_at_fermi_levels": "above 1.32 eV and below 4.68 eV", "formation_energy_in_r2scan_ev": 9.32, "correction_included_in_hse06_ev": 0.29, "bonds_of_the_added_C": "O at 1.24, O at 1.29, O at 1.30 Å", "unpaired_electrons_tried_in_either_method": [0], "starts": {"HSE06": 2, "r²SCAN": 11}, "largest_force_ev_per_angstrom": 0.031, "relaxed_positions_of_atoms_that_moved_over_0.15_angstrom": {"O2": [3.94, 1.0, 8.2], "O4": [6.38, 8.58, 6.92], "O6": [-0.13, 5.46, 7.3], "O7": [11.12, 5.86, 4.53], "O9": [7.84, 6.38, 7.86], "O12": [8.29, 4.22, 0.21], "O13": [8.44, 10.29, 6.57], "O15": [10.03, 8.51, 3.71], "O16": [6.75, 3.02, 1.72], "O20": [2.43, 4.18, 6.41], "O21": [2.55, 10.37, 9.45], "O23": [1.44, 1.87, 7.27], "O26": [4.22, 1.82, 5.58], "O28": [0.02, 9.37, 5.9], "O31": [2.79, 3.13, 8.97], "O34": [6.64, 7.64, 4.39], "O36": [7.01, 0.99, 4.43], "O41": [8.23, 3.47, 7.85], "O46": [8.87, 1.73, 9.99], "O48": [9.09, 7.43, 10.19], "O50": [4.11, 6.96, 2.99], "O51": [7.55, 0.57, 7.81], "O52": [9.71, 5.64, 2.21], "O54": [10.5, 9.12, 8.45], "O55": [1.72, 6.86, 5.99], "O56": [0.96, 7.33, 2.91], "O58": [0.52, 10.02, 0.06], "O59": [6.52, 5.56, 5.68], "O61": [9.99, 5.27, 9.28], "O62": [2.42, 8.88, 4.53], "O63": [4.94, 3.7, 7.62], "O64": [4.78, 1.44, 2.96], "O66": [9.19, 7.83, 6.09], "O69": [10.8, 11.32, 6.61], "O70": [6.26, 4.72, 9.07], "O74": [10.91, 2.1, 7.73], "Ta77": [8.18, 4.42, 2.16], "Ta78": [7.37, 1.95, 0.36], "Ta79": [5.55, 6.09, 4.12], "Ta81": [8.91, 1.89, 7.85], "Ta82": [6.77, 10.44, 7.6], "Ta84": [7.39, 7.27, 6.15], "Ta86": [1.46, 10.4, 5.05], "Ta87": [8.11, 5.74, 9.55], "Ta93": [3.35, 2.68, 6.99], "Ta99": [10.16, 9.44, 6.67], "Ta103": [10.87, 6.95, 3.0], "C105": [5.33, 4.77, 8.25]}}, {"charge": "−2", "unpaired_electrons": 1, "carriers": "some trapped elsewhere in the film", "lowest_of_the_charges_tried_at_fermi_levels": "above 4.68 eV and below 4.71 eV", "formation_energy_in_r2scan_ev": 13.47, "correction_included_in_hse06_ev": 0.69, "bonds_of_the_added_C": "O at 1.26, O at 1.27, O at 1.29 Å", "atoms_with_most_spin": [{"atom": "Ta93", "spin": 0.48, "from_the_added_atom_angstrom": 3.2, "bonds": "O at 1.90, O at 1.99, O at 2.05, O at 2.11, O at 2.13, O at 2.13 Å"}, {"atom": "Ta100", "spin": 0.14, "from_the_added_atom_angstrom": 3.6, "bonds": "O at 1.90, O at 1.95, O at 1.97, O at 2.00, O at 2.03, O at 2.10 Å"}], "other_minima": [{"uncorrected_energy_over_this_in_hse06_ev": 0.35, "unpaired_electrons": 1}], "unpaired_electrons_tried_in_either_method": [1], "starts": {"HSE06": 2, "r²SCAN": 17}, "largest_force_ev_per_angstrom": 0.041, "relaxed_positions_of_atoms_that_moved_over_0.15_angstrom": {"O4": [6.38, 8.59, 6.94], "O6": [-0.18, 5.49, 7.31], "O7": [11.18, 5.87, 4.55], "O9": [7.82, 6.43, 7.9], "O10": [4.69, 5.91, 8.12], "O12": [8.28, 4.26, 0.24], "O13": [8.43, 10.28, 6.6], "O15": [10.04, 8.49, 3.72], "O16": [6.73, 3.05, 1.73], "O20": [2.44, 4.34, 6.58], "O21": [2.54, 10.29, 9.47], "O23": [1.4, 1.88, 7.26], "O24": [2.14, 10.88, 6.75], "O26": [4.29, 1.82, 5.63], "O28": [0.01, 9.37, 5.9], "O34": [6.61, 7.65, 4.41], "O36": [7.01, 0.99, 4.43], "O41": [8.19, 3.45, 7.75], "O46": [8.85, 1.77, 9.99], "O48": [9.07, 7.47, 10.23], "O50": [4.11, 6.96, 3.01], "O51": [7.52, 0.57, 7.81], "O52": [9.71, 5.64, 2.23], "O54": [10.5, 9.12, 8.46], "O55": [1.7, 6.9, 5.99], "O56": [0.97, 7.28, 2.88], "O58": [0.52, 10.04, 0.05], "O59": [6.53, 5.56, 5.69], "O61": [9.93, 5.29, 9.3], "O62": [2.39, 8.89, 4.49], "O63": [5.01, 3.77, 7.63], "O64": [4.77, 1.43, 2.96], "O66": [9.19, 7.83, 6.1], "O69": [10.8, 11.32, 6.62], "O70": [6.3, 4.77, 9.11], "O73": [3.11, 11.31, 4.37], "Ta77": [8.18, 4.42, 2.19], "Ta79": [5.53, 6.08, 4.14], "Ta81": [8.89, 1.88, 7.84], "Ta82": [6.76, 10.43, 7.61], "Ta84": [7.39, 7.27, 6.17], "Ta86": [1.44, 10.4, 5.04], "Ta87": [8.07, 5.8, 9.6], "Ta88": [5.04, 0.27, 4.62], "Ta93": [3.38, 2.66, 7.07], "Ta95": [3.11, 6.78, 7.3], "Ta99": [10.16, 9.44, 6.68], "Ta103": [10.89, 6.92, 3.04], "C105": [5.36, 4.81, 8.27]}}, {"charge": "−3", "unpaired_electrons": 0, "carriers": "on or beside the defect", "lowest_of_the_charges_tried_at_fermi_levels": "above 4.71 eV", "formation_energy_in_r2scan_ev": 17.12, "correction_included_in_hse06_ev": 1.11, "bonds_of_the_added_C": "O at 1.34, O at 1.37, O at 1.40, Ta at 2.11 Å", "other_minima": [{"uncorrected_energy_over_this_in_hse06_ev": -0.19, "unpaired_electrons": 0, "carriers": "some trapped elsewhere in the film"}, {"uncorrected_energy_over_this_in_hse06_ev": 0.42, "unpaired_electrons": 0}, {"uncorrected_energy_over_this_in_hse06_ev": 0.6, "unpaired_electrons": 2, "carriers": "some trapped elsewhere in the film"}], "unpaired_electrons_tried_in_either_method": [0, 2], "starts": {"HSE06": 4, "r²SCAN": 18}, "largest_force_ev_per_angstrom": 0.016, "relaxed_positions_of_atoms_that_moved_over_0.15_angstrom": {"O1": [6.74, 5.65, 2.92], "O6": [-0.09, 5.39, 7.34], "O7": [11.26, 6.07, 4.76], "O9": [7.67, 6.4, 8.0], "O10": [4.49, 5.45, 7.7], "O12": [8.96, 5.0, 0.75], "O14": [4.55, 4.17, 3.46], "O15": [9.97, 8.88, 3.95], "O16": [6.98, 3.4, 1.58], "O20": [2.22, 4.1, 6.39], "O30": [5.99, 9.55, 0.54], "O34": [6.96, 6.81, 5.1], "O41": [8.1, 3.35, 7.4], "O48": [9.12, 7.54, 10.29], "O50": [4.15, 6.76, 3.11], "O52": [9.51, 6.12, 2.94], "O59": [5.6, 4.63, 5.86], "O61": [9.97, 5.29, 9.18], "O63": [5.19, 3.26, 7.67], "O68": [6.77, 0.53, 0.84], "O70": [7.36, 4.04, 9.87], "Ta77": [8.26, 4.74, 2.42], "Ta78": [7.41, 2.28, 0.19], "Ta79": [5.39, 5.75, 4.33], "Ta84": [7.73, 7.58, 6.57], "Ta87": [8.18, 5.68, 9.77], "Ta93": [3.47, 2.68, 6.88], "Ta101": [5.22, 10.96, 1.44], "Ta103": [10.89, 7.28, 3.41], "C105": [4.8, 4.31, 6.93]}}]}